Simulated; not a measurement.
{"film": "amorphous In–Ga–Zn oxide (In:Ga:Zn = 1:3:2)", "defect": "one added H", "method": "Plane-wave PAW DFT in VASP 6.6.1, with the potentials In_d, Ga_d_GW, Zn, O and H, at 450 eV, in a periodic amorphous cell of about 72 metal atoms, made self-consistent at the one k-point (¼, ¼, ¼). Each run begins with a rough one in PBEsol, which in a charged cell gives a BRMIX warning, as it starts from neutral atoms. Every run is a single point at a structure that r²SCAN relaxed in our DFT code, in a cell that a learned potential had quenched. A defect's structure is a minimum from a search about one site. It needn't be the lowest there, nor its charge the stable one. The cell has one defect for about 100 O, and a uniform background cancels any charge. Its O are matched to the perfect film's by the least movement, which also names any vacant site, and a distance from the defect is from the nearest of that site and its H. r²SCAN and LAK are meta-GGAs, and HSE06 is a screened hybrid. A shift is a core electron's binding energy, as XPS sees it, less its element's mean in the perfect cell. An initial-state shift has no hole, and is that of the depth of r²SCAN's 1s level, for the metals too. A shift with the hole comes from the cost in total energy of taking an electron from one atom's O 1s, In 3d, Ga 2p or Zn 2p shell and out of the cell, while the valence electrons relax, without spin, and the atoms and the other core electrons are held. That cost less the 1s level's depth is set against its mean over eight O, or two atoms of that metal, drawn at random from the perfect cell, and the difference is added to the initial-state shift. A defect's cell is aligned with the perfect one on the levels of the half of the atoms that lie furthest from the defect. The atoms described are any hydroxyl's O, the nearest metal to any H on metal and, where electrons are trapped, the nearby metal or pair of metals whose spheres gain most s electrons in r²SCAN. Beside an H, those must also match the metals that hold the electrons in our DFT code. If that leaves no O or no metal, the most changed one is added, which is that within 4 Å whose 1s level the defect moves most, up or down. In, Ga and Zn count as bonded to O within 2.65, 2.35 and 2.5 Å, and to H within 2.45, 2.2 and 2.25, and H to O within 1.3.", "film's_making": "The film is modelled by 8 cubic, periodic and stoichiometric cells of 168 atoms, with no surface and no hydrogen of their own. A learned potential cooled each from a melt, at 10 K/ps from 1,900 to 700 K, at no pressure. r²SCAN relaxed the cells to zero pressure, though a cube keeps a shear stress of about 1 GPa, and aged them: it put a vacancy (neutral, and +2) or a proton at each O, or a hydride beside each metal atom, relaxed, undid that and relaxed again, and kept any form that was over 0.04 eV lower with no O–O or metal–metal bond. A wider search can still find lower ones. A sputtered or ALD film isn't made so, and its structure may differ.", "known_errors": "An initial-state shift can have the wrong sign beside a defect: in our first 450 or so defects, r²SCAN's hole added 0.4 to 1.0 eV at a hydroxyl, and took 0.3 to 1.0 eV from a metal with trapped electrons, 0.2 ± 0.1 from a hydride's metal and 0.1 ± 0.2 from an O beside a vacancy. Beside a charged defect that was alone, with no free carriers, the shifts would be roughly 0.2 eV higher for each positive charge and lower for each negative one, which can be 100% of them, and that isn't added. The few drawn atoms leave the zero of the shifts with a hole unsure by about 0.04 eV, or 8% of a shift of 0.5 eV. In five defects' cells, a cutoff of 600 eV or four k-points moved r²SCAN's shifts by at most 0.01 eV, or 2% of their mean size. Between gases, such shifts were within about 5% of those of PySCF with all electrons, though each metal had only two or three gases. No larger cell was tried, and no second code has repeated a film.", "lab_check": "Against hydroxyls' measured O 1s shifts in eight crystalline hydroxides and oxyhydroxides, r²SCAN's were 14% (0.16 eV) off on average, mostly too small, which passes our bar of 25%. LAK's and HSE06's were 12% off. In amorphous InGaZnO₄, ZnGa₂O₄ and ZnAl₂O₄, seven separations of O 1s from a metal's line, less the same in that metal's own oxide, were 92% (0.23 eV) off in r²SCAN, which misses that bar, though the sources themselves scatter by 0.1 to 0.3 eV. The shifts of metal–metal bonds in GaSe and InSe had the right sign and were 33% too small, but are too few for a test. No shift at a vacancy or a hydride was checked.", "series": "XPS shifts: added H atoms in amorphous In–Ga–Zn oxide (In:Ga:Zn = 1:3:2)", "cell": {"name": "cell 4, site 130", "atoms_with_no_defect": "In12 Ga36 Zn24 O96", "side_Å": 12.92, "film's_density_g/cm³": 5.48}, "charge": "+1", "hydrogen_is": "a hydroxyl", "atoms_within_4_Å_of_the_defect_or_described_below,_by_their_numbers_in_this_cell,_xyz_in_Å": "H 168: 0.00 0.00 0.00; O 100: 0.42 -0.31 0.82; O 80: -0.83 1.44 -1.49; Zn 60: -2.21 0.84 -0.28; Zn 68: -0.98 -1.39 1.83; In 8: 1.58 1.28 1.62; O 72: -2.43 -0.89 0.55; Zn 70: 2.48 -1.18 0.08; O 95: -1.63 1.95 1.26; O 131: 2.13 -0.60 -1.83; O 155: -1.03 -1.26 -2.46; Zn 50: 1.86 1.32 -2.02; Ga 42: -1.15 0.46 -3.02; O 161: 2.77 1.75 -0.14; O 136: 3.05 -0.19 1.66; O 130: 1.95 -2.98 0.38; In 3: 1.08 -2.13 -2.75; Zn 59: -0.53 3.34 -1.72; O 120: 1.06 3.30 1.80; Ga 38: -0.71 3.25 2.17; O 154: -1.83 -0.63 3.49", "atoms": [{"line": "O 1s of atom 100", "is": "a hydroxyl's O", "neighbours_(and_how_many_O_each_metal_has)": "Zn at 2.04 Å (4 O), In at 2.13 Å (5 O), Zn at 2.36 Å (5 O); H at 0.971 Å", "from_the_defect_Å": 0.97, "in_the_perfect_film": "Zn at 1.97 Å (4 O), Zn at 2.00 Å (4 O), Zn at 2.07 Å (4 O), In at 2.09 Å (5 O)", "moved_from_there_Å": 0.14, "initial-state_shift_in_r²SCAN_eV": 0.81, "of_which_the_change_from_the_perfect_film_eV": 1.07, "shift_with_the_hole_eV": {"r²SCAN": 1.26, "LAK": 1.37, "HSE06": 1.27}}, {"line": "Zn 2p of atom 60", "is": "the most changed metal within 4 Å", "neighbours": "O at 1.94, 1.94, 1.98 and 2.07 Å; nearest metal Ga at 2.97 Å", "from_the_defect_Å": 2.38, "in_the_perfect_film": "O at 1.91, 1.96, 2.00 and 2.02 Å; nearest metal Zn at 2.83 Å", "moved_from_there_Å": 1.11, "initial-state_shift_in_r²SCAN_eV": 0.18, "of_which_the_change_from_the_perfect_film_eV": 0.38, "shift_with_the_hole_eV": {"r²SCAN": 0.02, "LAK": -0.01, "HSE06": 0.04}}], "other_atoms_within_4_Å": {"columns": "the atom (and its neighbours), its distance from the defect in Å, its initial-state shift in r²SCAN, and the change in that from the perfect film, in eV", "rows": ["O 80 (GaZn2, was GaZn3) 2.23 0.09 -0.17", "Zn 68 (4 O) 2.50 -0.07 0.12", "In 8 (5 O) 2.60 0.11 0.30", "O 72 (GaZn2, was InGaZn2) 2.64 -0.20 0.00", "Zn 70 (5 O, was 4 O) 2.75 -0.13 0.25", "O 95 (InGaZn) 2.84 -0.24 0.13", "O 131 (InGaZn2) 2.87 0.17 0.10", "O 155 (InGa2) 2.95 0.12 -0.12", "Zn 50 (4 O, was 5 O) 3.04 0.21 0.35", "Ga 42 (4 O) 3.27 -0.01 -0.10", "O 161 (In2Zn2) 3.28 -0.30 0.21", "O 136 (In3Zn) 3.48 -0.40 0.25", "O 130 (InGaZn) 3.58 -0.52 -0.03", "In 3 (5 O) 3.64 0.23 -0.06", "Zn 59 (5 O) 3.80 0.35 0.02", "O 120 (In2Ga) 3.90 -0.24 0.18", "Ga 38 (4 O) 3.97 0.14 0.16", "O 154 (InZn3) 3.99 -0.14 0.09"]}, "initial-state_shifts_in_r²SCAN_of_the_cell's_95_O_other_than_a_hydroxyl's": {"mean_change_from_the_perfect_film_of_the_10_within_4_Å_eV": 0.06, "greatest_eV": {"here": 1.03, "at_the_same_sites_in_the_perfect_film": 0.98}, "number_over_+0.8_eV": {"here": 1, "at_the_same_sites_in_the_perfect_film": 1}}, "rough_addition_to_the_shifts_beside_the_defect_if_it_were_alone,_with_no_background_or_free_carriers,_as_a_point_charge_in_the_film's_calculated_static_permittivity_eV": 0.23, "mean_seconds_for_one_hole_on_16_vCPUs,_with_the_last_two_starting_from_r²SCAN's_orbitals": {"the start in PBEsol": 302, "r²SCAN": 532, "LAK": 478, "HSE06": 2890}, "run_times": ["r²SCAN ground state, with core levels and field gradients, in VASP, 2 runs (168 to 169 atoms): 648 to 820 s each on 16 vCPUs (AMD EPYC, Intel Xeon).", "single points with a core hole in r²SCAN, then LAK, then HSE06, in VASP, 2 runs (169 atoms): 3,646 to 4,763 s each on 16 vCPUs (AMD EPYC).", "LAK ground state, with core levels and field gradients, in VASP (169 atoms): 1,026 s on 16 vCPUs (Intel Xeon).", "HSE06 ground state, with core levels and field gradients, in VASP (169 atoms): 4,175 s on 16 vCPUs (AMD EPYC)."]}